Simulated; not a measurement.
{"series": "The residual resistivity of amorphous Ti–Si–O with Ti:Si about 2:3", "what_changes": "the share of O", "about": "These values are gathered from the members' own records, and the series may have further members that aren't given here. A pair of members is compared in the methods that have both. The methods disagree on it if two put it in opposite orders, each by more than any stated margin, and it's otherwise too close to tell if one is within that margin. Signs are counted likewise. A percentage is null where the mean size is within the margin. Agreement between methods doesn't show that they're right.", "quantities": [{"quantity": "the residual resistivity, in µΩ·cm", "methods_and_checks": ["The Kubo–Greenwood formula on plane-wave DFT in VASP, with our own extrapolation from an added scattering rate η to none, in three glasses of about 140 atoms that a learned potential quenched, with their atoms at rest after relaxations by a learned potential and then PBEsol. The cells' scatter leaves a value unsure by several per cent or more, in all the methods alike, so close members' order is unsure. We haven't tested the size of the glass's cell, or the speed of its quench. This method missed its lab check on glasses. r²SCAN (or PBEsol, for one with moments) was off by a factor of 1.5 on average, where our limit for passing is 1.35, against the measured resistivities of 14 amorphous alloys of transition metals with Si, Al or N. It was too low for 12 of them, and sevenfold too low for the richest in Si. It also put two of Ti with Si in the wrong order, among three pairs that differ only in composition. All were of two elements, only one had N, and none had Cu, Ru, Rh, Ir, B, C, O or two transition metals."], "members": [{"member": "10.0 at.% O", "note": "In our lab check, glasses with 65% of Si or more came out too low, by up to sevenfold. A relaxation stopped early, with forces of up to 0.09 eV/Å and pressures of up to 0.1 GPa.", "r²SCAN": 196.0, "PBEsol": 188.0, "LDA": 188.0}, {"member": "25.0 at.% O", "note": "In our lab check, glasses with 65% of Si or more came out too low, by up to sevenfold. Its elements have begun to part, on the scale of the whole cell, so the value may depend on the cell's size.", "r²SCAN": 268.0, "PBEsol": 248.0, "LDA": 248.0}], "agreement": {"margin": 10.0, "all methods": {"on_each_member's_sign": {"agree": 2, "disagree": 0}, "on_each_pair's_order": {"agree": 1, "disagree": 0}}, "PBEsol against r²SCAN": {"on_each_member's_sign": {"agree": 2, "disagree": 0}, "on_each_pair's_order": {"agree": 1, "disagree": 0}, "mean_difference": -14.0, "mean_absolute_difference_as_percent_of_the_mean_size": 6.0, "mean_absolute_difference_in_changes_between_members_as_percent_of_their_mean_size": 16.7}, "LDA against r²SCAN": {"on_each_member's_sign": {"agree": 2, "disagree": 0}, "on_each_pair's_order": {"agree": 1, "disagree": 0}, "mean_difference": -14.0, "mean_absolute_difference_as_percent_of_the_mean_size": 6.0, "mean_absolute_difference_in_changes_between_members_as_percent_of_their_mean_size": 16.7}}}]}